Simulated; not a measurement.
{"formula": "Ba3(CN2)2", "space_group": "Immm", "property": "Bader charges", "method": {"name": "r²SCAN, with Bader's analysis of the density", "program": "our DFT code", "known_error": "In our tests on over 100 crystals, our DFT code's and VASP's mean charges of an element differed by 0.01 e in the median, and by about 0.3 e at most, in perchlorates, where our DFT code's match a calculation with all the electrons."}, "notes": ["Sites are numbered by element in the order of the structure's list, and are given only where an element's atoms differ by 0.05 e or more.", "A Bader charge is not an oxidation state: in a salt it's usually smaller, and in an alloy it also counts how the atoms share the space.", "Our own script averages the atoms' charges, and gives any maximum of the density on a bond between two like atoms of a non-metal or metalloid to those atoms.", "Electrons between the atoms, as in an electride, count as an atom's unless the density has a maximum there."], "caution": "The crystal's structure or ground state is in some doubt; see the notes after the results.", "values": {"mean_charges_e": {"Ba": 1.21, "C": 1.4, "N": -1.61}, "charges_of_unlike_sites_e": {"Ba1": 0.95, "Ba2": 1.34}, "mean_basin_volumes_Å3": {"Ba": 29.3, "C": 7.5, "N": 17.3}}, "structure": {"cell": {"a": 4.163, "b": 7.116, "c": 11.616}, "sites": [["Ba", "2a", 0, 0, 0], ["Ba", "4j", 0.5, 0, 0.3018], ["C", "4h", 0, 0.2282, 0.5], ["N", "8l", 0, 0.2455, 0.3932]], "relaxed_in": "r²SCAN", "starting_structure": "a calculated one from the Alexandria database"}, "ground_state": {"method": "r²SCAN", "program": "our DFT code", "energy_above_hull_meV_per_atom": 37, "magnetic_order": "none"}, "notes_on_the_results": {"notes": ["The remaining notes are on the crystal's structure and ground state.", "The ground state's bands, in r²SCAN, touch or overlap only slightly, and that functional can close a real gap."]}, "run_times": {"this_property": ["Our DFT code, r²SCAN single point with Bader charges (9 atoms, 540 k-points): 23 s on 4 vCPUs (AMD EPYC)."]}}